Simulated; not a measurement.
{"formula": "Y4Pt3Ag", "space_group": "R-3m", "property": "relaxed structure and formation energy", "method": {"name": "r²SCAN", "program": "our DFT code", "known_error": "On alloys and other crystals with few anions or none in our tests, it missed measured formation enthalpies by 0.05 eV per atom and volumes by 1.5% on average. Its competing phases and elements may have used any of our builds. Put on one zero, their energies agreed within 0.13 meV per atom in nine of ten, but about one magnetic run in fifty ended in another state."}, "notes": ["A learned potential took the relaxation's first steps, and DFT finished it. No distortion of lower symmetry was looked for, except any that an order of spins or orbitals brings, so the crystal may be unstable against one.", "The values with spin–orbit coupling rest on a further run, with no atom moved. All the others leave it out. In our tests on six compounds, our DFT code and VASP differed by 0.01 eV per atom on average in the coupling's effect on the formation energy.", "The hull is built from a list of measured and predicted phases of these elements, in the same method. Most of those were relaxed by a learned potential and then loosely by DFT, which in a few left the potential's cell as it was.", "In our tests the cohesive energies of 22 transition metals missed by 0.4 eV per atom on average, and a compound carries its elements' errors in proportion.", "The states at the Fermi level are averaged over about 0.1 eV.", "A label such as Y1 counts that element's sites, in the structure's order.", "The formation energy is relative to hcp Y (ferromagnetic in r²SCAN, unlike the real metal; the moments lower that metal by about 40 meV per Y atom), fcc Pt and fcc Ag."], "structure": {"cell": {"a": 4.965, "c": 24.398}, "sites": [["Y", "6c", 0, 0, 0.1219], ["Y", "6c", 0, 0, 0.3719], ["Pt", "3a", 0, 0, 0], ["Pt", "6c", 0, 0, 0.2454], ["Ag", "3b", 0, 0, 0.5]], "relaxed_in": "r²SCAN", "before_relaxation": {"source": "a calculated one from the Alexandria database", "space_group": "R-3m", "cell": {"a": 5.001, "c": 24.427}, "sites": [["Y", "6c", 0, 0, 0.1218], ["Y", "6c", 0, 0, 0.3717], ["Pt", "3a", 0, 0, 0], ["Pt", "6c", 0, 0, 0.2453], ["Ag", "3b", 0, 0, 0.5]]}}, "values": {"formation_energy_eV_per_atom": -1.053, "energy_above_hull_meV_per_atom": 50, "cohesive_energy_eV_per_atom": 5.6, "band_gap_eV": 0.0, "states_at_fermi_level_per_eV_per_atom": 0.58, "unenhanced_sommerfeld_coefficient_mJ_per_K2_per_mol_of_atoms": 1.36, "density_g_per_cm3": 10.03, "volume_Å3_per_atom": 21.7, "magnetic_order": "none", "formation_energy_with_spin_orbit_eV_per_atom": -1.027, "band_gap_with_spin_orbit_eV": 0.0, "states_at_fermi_level_with_spin_orbit_per_eV_per_atom": 0.58, "dimensions_of_bonding": 3, "is_polar": false, "nearest_neighbours_Å": {"Y–Pt": 2.97, "Y–Ag": 3.07}, "neighbours": {"Y1": "5 Pt (1 at 2.97, 3 at 2.98 and 1 at 3.01 Å), 3 Ag at 3.07 Å and 6 Y (3 at 3.51 and 3 at 3.61 Å)", "Y2": "7 Pt (3 at 3.02, 1 at 3.09 and 3 at 3.11 Å), 1 Ag at 3.13 Å and 6 Y (3 at 3.43 and 3 at 3.51 Å)", "Pt1": "8 Y (2 at 2.97 and 6 at 3.02 Å) [cube]", "Pt2": "8 Y at 2.98 to 3.11 Å and 3 Ag at 3.45 Å", "Ag": "8 Y (6 at 3.07 and 2 at 3.13 Å) and 6 Pt at 3.45 Å"}, "shortest_distances_of_other_pairs_Å": {"Pt–Pt": 3.58}, "lowest_mixture_of_other_formulas": [{"formula": "YPt", "space_group": "Pnma", "share_of_atoms": 0.5, "formation_energy_eV_per_atom": -1.351, "structure_is_from": "the Materials Project"}, {"formula": "Y2PtAg", "space_group": "P2_1/m", "share_of_atoms": 0.5, "formation_energy_eV_per_atom": -0.851, "structure_is_by_analogy": true}], "energy_above_that_mixture_meV_per_atom": 48}, "notes_on_the_results": {"notes": ["The crystal lies 50 meV per atom above another structure of this formula, one built by analogy with a form of Gd₄Pt₃Ag, in space group Pm. That structure has a formation energy of −1.104 eV per atom and 22.6 Å³ per atom, and is listed with 8 atoms in its primitive cell. On its own mesh of k-points, that structure's gap is zero in r²SCAN.", "No lower state came from starting with parallel or opposed spins."]}, "run_times": {"relaxation_and_ground_state": ["The learned potential PET-MAD, first guess at the structure, which DFT may not use (8 atoms): 14 s on 4 vCPUs (AMD EPYC).", "Our DFT code, r²SCAN single point, 10 runs: from 7 s (8 atoms, 196 k-points, spin-polarised, light settings) to 29 s (16 atoms, 98 k-points, spin-polarised, light settings) on 4 vCPUs, summing to 2.1 min.", "Our DFT code, r²SCAN single point, 2 runs (16 atoms, 128 k-points, spin-polarised, light settings): 16 to 21 s each on 16 vCPUs (Intel Xeon).", "Our DFT code, r²SCAN relaxation (8 atoms, 256 k-points, 4 steps): 16 s on 16 vCPUs (Intel Xeon).", "Our DFT code, r²SCAN single point with band energies (8 atoms, 256 k-points, bands at 150 k-points): 10 s on 16 vCPUs (Intel Xeon).", "Our DFT code, r²SCAN single point with density of states (8 atoms, 108 k-points, 864-point k-mesh for the density of states): 9 s on 4 vCPUs (AMD EPYC).", "Our DFT code, r²SCAN+SOC single point with density of states (8 atoms, 108 k-points, 864-point k-mesh for the density of states): 17 s on 16 vCPUs (Intel Xeon).", "Together these used 31 vCPU-minutes."]}}